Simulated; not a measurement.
{"formula": "BaYZn3GaO7", "space_group": "P6_3mc", "property": "relaxed structure and formation energy", "method": {"name": "r²SCAN", "program": "dft", "known_error": "On oxides and halides in our tests, it missed measured formation enthalpies by 0.07 eV per atom and volumes by 1% on average. Its competing phases and elements may have used any of our builds. Put on one zero, their energies agreed within 0.13 meV per atom in nine of ten, but about one magnetic run in fifty ended in another state."}, "notes": ["A learned potential took the relaxation's first steps, and DFT finished it. No distortion of lower symmetry was looked for, except any that an order of spins or orbitals brings, so the crystal may be unstable against one.", "The hull is built from a list of measured and predicted phases of these elements, in the same method. Most of those were relaxed by a learned potential and then loosely by DFT, which in a few left the potential's cell as it was.", "In our tests the cohesive energies of 22 transition metals missed by 0.4 eV per atom on average, and a compound carries its elements' errors in proportion.", "A label such as O1 counts that element's sites, in the structure's order.", "Our list of phases has no other structure of this formula, so none was compared.", "The gap in r²SCAN is typically 20 to 30% too narrow, by our tests."], "structure": {"cell": {"a": 6.336, "c": 10.304}, "sites": [["Ba", "2b", "1/3", "2/3", 0], ["Y", "2b", "1/3", "2/3", 0.3488], ["Zn", "6c", 0.1708, 0.8292, 0.6643], ["Ga", "2a", 0, 0, 0.4137], ["O", "2a", 0, 0, 0.2326], ["O", "6c", 0.1588, 0.8412, 0.4719], ["O", "6c", 0.4929, 0.5071, 0.2144]], "relaxed_in": "r²SCAN", "before_relaxation": {"source": "a calculated one from the Materials Project", "space_group": "P6_3mc", "cell": {"a": 6.435, "c": 10.392}, "sites": [["Ba", "2b", "1/3", "2/3", 0], ["Y", "2b", "1/3", "2/3", 0.3567], ["Zn", "6c", 0.1706, 0.8294, 0.6738], ["Ga", "2a", 0, 0, 0.4239], ["O", "2a", 0, 0, 0.2422], ["O", "6c", 0.1591, 0.8409, 0.4807], ["O", "6c", 0.4947, 0.5053, 0.2276]]}}, "values": {"formation_energy_eV_per_atom": -2.409, "energy_above_hull_meV_per_atom": 0, "cohesive_energy_eV_per_atom": 4.97, "band_gap_eV": 2.86, "gap_is_direct": true, "least_direct_gap_eV": 2.86, "density_g_per_cm3": 5.6, "volume_Å3_per_atom": 13.78, "magnetic_order": "none", "dimensions_of_bonding": 3, "is_polar": true, "nearest_neighbours_Å": {"Ga–O": 1.84, "Zn–O": 1.92, "Y–O": 2.23, "Ba–O": 2.82}, "neighbours": {"Ba": "12 O (3 at 2.82, 6 at 3.18 and 3 at 3.51 Å) [BaO₁₂ anticuboctahedron]", "Y": "6 O (3 at 2.23 and 3 at 2.30 Å) [YO₆ octahedron, angles 86 to 92°]", "Zn": "4 O (2 at 1.92, 1 at 1.99 and 1 at 2.00 Å) [ZnO₄ tetrahedron, angles 107 to 119°]", "Ga": "4 O (3 at 1.84 and 1 at 1.87 Å) [GaO₄ tetrahedron]", "O1": "1 Ga at 1.87 Å and 3 Zn at 2.00 Å", "O2": "1 Ga at 1.84 Å, 1 Zn at 1.99 Å (Ga–O–Zn 113°), 1 Y at 2.30 Å and 2 Ba at 3.18 Å", "O3": "2 Zn at 1.92 Å (107° apart), 1 Y at 2.23 Å and 2 Ba at 2.82 and 3.51 Å"}, "shortest_distances_of_other_pairs_Å": {"Zn–Zn": 3.09, "Zn–Ga": 3.18, "Ba–Zn": 3.59, "Ba–Y": 3.59, "Y–Zn": 3.69, "Y–Ga": 3.72, "Ba–Ga": 3.76}, "lowest_mixture_of_other_formulas": [{"formula": "ZnO", "space_group": "P6_3mc", "share_of_atoms": 0.462, "formation_energy_eV_per_atom": -1.636, "structure_is_from": "the Materials Project"}, {"formula": "Ba3Ga4O9", "space_group": "P-1", "share_of_atoms": 0.205, "formation_energy_eV_per_atom": -2.528, "structure_is_from": "the Materials Project"}, {"formula": "Ba6Y2Ga4O15", "space_group": "P2/c", "share_of_atoms": 0.173, "formation_energy_eV_per_atom": -2.887, "structure_is_from": "the Materials Project"}, {"formula": "Y2O3", "space_group": "Ia-3", "share_of_atoms": 0.16, "formation_energy_eV_per_atom": -3.871, "structure_is_from": "the Materials Project"}], "energy_above_that_mixture_meV_per_atom": -15}, "notes_on_the_results": {"notes": ["Through its 12 O, Ba shares faces with 4 Y, edges with 9 Zn and 3 Ga, and corners with 12 Ba. Through its 6 O, Y shares faces with 4 Ba, and corners with 9 Zn and 3 Ga. Through its 4 O, Zn shares edges with 3 Ba, and corners with 3 Y, 4 Zn (Zn–O–Zn 107 to 108°) and 2 Ga. Through its 4 O, Ga shares edges with 3 Ba, and corners with 3 Y and 6 Zn.", "The formation energy is relative to bcc Ba, hcp Y (ferromagnetic in r²SCAN, unlike the real metal; the moments lower that metal by about 40 meV per Y atom), hcp Zn, α-Ga and O₂ molecules.", "The relaxed crystal is itself among the listed phases, one from the Materials Project, and the Materials Project or the COD lists a sample in its space group.", "No moments survive from a start with parallel spins.", "The band gap is direct, at Γ."]}, "run_times": {"relaxation_and_ground_state": ["r²SCAN single point (26 atoms, 48 k-points, spin-polarised): 18 s on 4 vCPUs (AMD EPYC 9R45).", "r²SCAN single point (26 atoms, 144 k-points): 22 s on 16 vCPUs (AMD EPYC).", "r²SCAN relaxation (26 atoms, 48 k-points, 6 steps): 21 s on 4 vCPUs (Intel Xeon 6975P-C).", "r²SCAN single point with band energies (26 atoms, 48 k-points, bands at 39 k-points): 85 s on 4 vCPUs (Intel Xeon Platinum 8175M).", "r²SCAN single point with band energies (26 atoms, 48 k-points, bands at 3 k-points): 5 s on 16 vCPUs (AMD EPYC).", "Together these used 15 vCPU-minutes."]}}